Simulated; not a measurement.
{"formula": "BiIn2SnTe4", "space_group": "P2/m", "property": "Mössbauer parameters", "of": {"nucleus": "119Sn"}, "method": {"name": "r²SCAN+rVV10", "program": "dft", "known_error": "In our tests its isomer shifts missed 27 measured ones by 0.12 mm/s on average, and its splittings were typically a quarter off, and too large for tin(II)."}, "notes": ["The parameters are for atoms at rest. Velocities are for the γ ray of 23.87 keV. The splitting has the sign of eQVzz, for the excited level's tabulated quadrupole moment Q of −132 mb (Stone, IAEA, INDC(NDS)-0833, 2021).", "The isomer shift is against CaSnO₃ or SnO₂, from the density at the nucleus by a straight line that is fitted to the measured shifts of 27 sites. How well it ranks similar crystals hasn't been tested.", "Spin–orbit coupling is left out, which can move the gradients at and beside Bi, In, Sn and Te. In our tests it moved some heavy elements' by next to nothing, and Bi's in Bi₂Se₃ by over half."], "caution": "Some of these results are doubtful; see the notes after them.", "structure": {"cell": {"a": 7.691, "b": 4.461, "c": 7.787, "beta": 109.26}, "sites": [["Bi", "1a", 0, 0, 0], ["In", "1f", 0, 0.5, 0.5], ["In", "1g", 0.5, 0, 0.5], ["Sn", "1e", 0.5, 0.5, 0], ["Te", "2m", 0.2507, 0, 0.7499], ["Te", "2n", 0.2509, 0.5, 0.2507]], "relaxed_in": "r²SCAN+rVV10", "starting_structure": "a calculated one from the Alexandria database"}, "values": {"sites": {"Sn": {"isomer_shift_mm_per_s": 3.38, "quadrupole_splitting_mm_per_s": -0.02}}}, "ground_state": {"method": "r²SCAN+rVV10", "program": "dft", "energy_above_hull_meV_per_atom": 44, "magnetic_order": "none"}, "notes_on_the_results": {"notes": ["At Sn, a coarser mesh of k-points changes the quadrupole splitting by 0.01 mm/s.", "So its gradient, in 10²¹ V/m², isn't given as a value: Vzz = +0.26 at 13° to its shortest bond (to Te) and η = 0.94.", "By Löwdin's projections, Sn's valence shell holds 1.86 s and 2.01 p electrons, of which the p orbital along the axis of Vzz holds 0.66 electrons, and the two across it 0.67 each on average. These counts move charge from anions to cations, so they compare only between sites with like neighbours, and to about 0.03 electron. In our tests an imbalance of under 0.2 electron followed the gradient poorly. In a few test crystals an s electron was worth about +3.6 mm/s of shift, and a p electron −0.4."]}, "run_times": {"this_property": ["r²SCAN+rVV10 single point with electric field gradients, 2 runs (8 atoms): 21 s (686 k-points) and 39 s (1,458 k-points) on 16 vCPUs (AMD EPYC).", "r²SCAN+rVV10 single point (8 atoms, 336 k-points): 18 s on 16 vCPUs (AMD EPYC).", "Together these used 21 vCPU-minutes."]}}